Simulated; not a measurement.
{"formula": "Ag2PbP2O7", "space_group": "P-1", "property": "band gap under pressure", "method": {"name": "r²SCAN, from cells of slightly less and more volume with the shape and atoms relaxed, at 0 K", "program": "dft", "known_error": "In our tests of r²SCAN on nine mostly stiff crystals without moments, the gap's dE/d ln V was on average 1.0 eV from the measured one and its dE/dP 7 meV per GPa, though a soft crystal's error per GPa can be many times that."}, "notes": ["The slopes leave out spin–orbit coupling, which can change them.", "The remaining notes are on the crystal's structure and ground state.", "r²SCAN puts Cu's and Ag's filled d levels too high, so such a compound's gap is typically 0.8 to 1.5 eV too narrow, and can close."], "values": {"gap_slope_with_pressure_meV_per_GPa": null, "gap_slope_with_log_volume_eV": null, "least_direct_gap_slope_with_log_volume_eV": null, "hydrostatic_bulk_modulus_GPa": null}, "structure": {"cell": {"a": 5.333, "b": 6.976, "c": 10.257, "alpha": 106.1, "beta": 91.84, "gamma": 112.56}, "sites": [["Ag", "2i", 0.0915, 0.2752, 0.0301], ["Ag", "2i", 0.3246, 0.5717, 0.8191], ["Pb", "2i", 0.1455, 0.1395, 0.3696], ["P", "2i", 0.2791, 0.6623, 0.3626], ["P", "2i", 0.5068, 0.8858, 0.1645], ["O", "2i", 0.0308, 0.7131, 0.3392], ["O", "2i", 0.2366, 0.431, 0.274], ["O", "2i", 0.1956, 0.0307, 0.8602], ["O", "2i", 0.3124, 0.6776, 0.0548], ["O", "2i", 0.3827, 0.7087, 0.5112], ["O", "2i", 0.3986, 0.0647, 0.1944], ["O", "2i", 0.473, 0.1743, 0.6944]], "relaxed_in": "r²SCAN", "starting_structure": "a measured one from the Crystallography Open Database"}, "ground_state": {"method": "r²SCAN", "program": "dft", "energy_above_hull_meV_per_atom": 4, "band_gap_eV": 2.76, "band_gap_with_spin_orbit_eV": 2.7, "magnetic_order": "none"}, "notes_on_the_results": {"notes": ["Under pressure the cell's shape doesn't follow smoothly, so the numbers that follow may be far off, and don't count as results. With 2% less and more volume (steps of 0.02 in ln V), and the shape and atoms relaxed, the pressure changes by +0.72 and −0.64 GPa, which is a bulk modulus of 33.9 GPa. Each 1% of volume changes a by 0.29%, b by 0.19% and c by 0.73%, and the angles too. The r²SCAN gap changes by −9 meV when squeezed and by +2 meV when stretched, so dE/d ln V is 0.26 eV and dE/dP is −7.8 meV per GPa. The least direct gap changes by −36 meV when squeezed and by +18 meV when stretched. Those make no single slope. The squeezed side alone gives a dE/d ln V of 1.80 eV and the stretched side 0.92, and neither counts as a result."]}, "run_times": {"this_property": ["r²SCAN relaxation in a fixed cell, 11 runs (24 atoms, 140 k-points): from 44 s (4 steps) to 94 s (8 steps) on 16 vCPUs, summing to 12 min.", "r²SCAN single point with band energies, 3 runs (24 atoms, 30 k-points): from 7 s (bands at 38 k-points) to 19 s (bands at 66 k-points) on 16 vCPUs, summing to 42 s.", "Together these used 3.5 vCPU-hours."]}}